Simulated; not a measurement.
{"film": "amorphous In–Ga–Zn oxide (In:Ga:Zn = 1:1:2)", "defect": "one added H", "series": "Added H atoms in amorphous In–Ga–Zn oxide (In:Ga:Zn = 1:1:2), from site to site", "method": "Plane-wave PAW DFT in our DFT code, at the one k-point (¼, ¼, ¼) and at the film's own fixed lattice. r²SCAN found the structures, with the middle of a smooth cutoff at 330 eV in the searches and then at 540 eV. HSE06, DD-PBE0 and HISS are single points at those structures, at 510 eV. DD-PBE0 has 1/ε∞ = 0.28 of exact exchange, by the film's calculated ε∞, and HISS is a double range-separated hybrid. An even number of electrons was relaxed without spin, and then tested for a lower magnetic state in r²SCAN, but in the hybrids only at saddles with a narrow gap. \"HSE06, relaxed\" is no single point, but has each structure converged again in HSE06. At each charge DFT relaxed starting structures about the site, and for a full shell that stayed there a learned potential proposed more. The lowest form at the site was taken, which needn't be the lowest in the cell. Where hops were searched, it then settled, step by step, into any lower minimum that it reaches with its electrons kept, either over less than 0.2 eV or, if that minimum is no hop away, by a way no higher than its lowest hop. Values are for the settled form unless they say otherwise. H was searched throughout one sphere, of radius 3.5 Å about an O, so its forms lie at different places. At +1 it's a hydroxyl. At −1 it was searched as H⁻ on metal, and separately as a hydroxyl beside two electrons that metals trap within 4.2 Å of the H, and a level takes the lower of those in each method unless it says otherwise. That second search mostly began by drawing two metals together as the O between them made way. It had no learned potential, hops or settling, so how fast its form arises is unknown, and charge 0 wasn't started from it. A formation energy has the Fermi level at the conduction edge, counts O from ½O₂ and H from ½H₂ at rest, and has Kumagai and Oba's correction for a charge's images. A level (q/q′) is the Fermi level at which those charges tie. Levels are counted from the same method's conduction edge in the perfect cell, with its atoms at rest, so a negative one is in the gap and a positive one in the band. That edge is at Γ, from a 2×2×2 mesh. Electrons that spread over more than a quarter of the atoms are the band's, and give no value. Atoms' shares and charges, lengths and harmonic wavenumbers are r²SCAN's. A free energy adds the ideal gas and three modes for each atom that comes or goes, and no other change in the film's vibrations or edges. To see whether the glass itself had relaxed, each full shell's form was undone, with any missing O put back in the best of up to 25 holes. A form one hop away wasn't, and may include such a gain. It's the end of one of the lowest few hops, and others may end lower. In, Ga and Zn count as bonded to O within 2.65, 2.35 and 2.5 Å, and to H within 2.45, 2.2 and 2.25. A bond to O is broken or made if it passes that by 0.15 Å on both sides. Coordinates are in Å from the O, the vacant site, the H or the middle of two H.", "film's_making": "The film is modelled by 8 cubic, periodic and stoichiometric cells of 162 atoms, with no surface and no hydrogen of their own. A learned potential cooled each from a melt, at 30 K/ps from 1,900 to 700 K, at no pressure. Most compositions were cooled more slowly, but those like this one then tend to crystallise. r²SCAN relaxed the cells to zero pressure, though a cube keeps a shear stress of about 1 GPa, and aged them: it put a vacancy (neutral, and +2) or a proton at each O, or a hydride beside each metal atom, relaxed, undid that and relaxed again, and kept any form that was over 0.04 eV lower with no O–O or metal–metal bond. A wider search can still find lower ones. A sputtered or ALD film isn't made so, and its structure may differ.", "known_errors": "At 34 sites r²SCAN's search was repeated with twice the effort and another seed. Of their 60 forms, 49 kept their energy within 0.05 eV. Seven came out lower, by up to 0.4 eV (about 30% of r²SCAN's gap), and four higher, by up to 0.75. Forms in five compositions were relaxed again in cells eight times as large, in r²SCAN at the lower cutoff and with no new search. Some bare vacancies then gave their electrons to the band, and fell by 0.4 to 1.5 eV (30% of r²SCAN's gap or more), so the small cell can hold forms that a film wouldn't. They were all three neutral ones whose filled level lay within 0.3 eV of the conduction edge, three of 13 from there to 0.7, and seven of nine at +1 within 0.6, but none of 13 deeper forms. With electrons kept at the defect, 39 levels moved by 0.05 eV (root mean square; 4% of that gap), and 81 formation energies by 0.06, but 20 others, in which more than five atoms move over 0.5 Å, by 0.18 (15%). At the same structures, 16 r²SCAN levels differed in VASP by 0.04 eV, and 40 formation energies by 0.07 (root mean squares; 3 and 5% of the gap). From each method's conduction edge, 29 levels lay on average 0.57 eV higher in r²SCAN than in the RPA with G₀W₀'s edge, and 0.40 higher in HSE06 (19 and 14% of G₀W₀'s gap). DD-PBE0's and HISS's differed from the RPA's by 2 and 5% of it (root mean squares), though their gaps are 17% wider. Those tests were made before the hydroxyl was searched at −1. With about twice the starts its energy stayed within 0.05 eV at 17 of 24 sites, fell at six, by up to 0.3 eV (about 25% of r²SCAN's gap), and rose at one, by 0.4. A site then also starts from the whole cell's other minima, which lowered about one in eight, by a median of 0.3 eV and up to 1.2. Others may be missed by as much. In cells eight times as large, 20 forms with two electrons trapped beside one H were relaxed again too. Five of the nine whose filled level lay over r²SCAN's conduction edge or within 0.3 eV of it gave them to the band, but none of 11 deeper ones. With their electrons kept, their levels moved by 0.05 eV (root mean square; 3% of r²SCAN's gap). With the hydroxyl, 13 r²SCAN levels differed in VASP by 0.02 eV (2% of the gap), and 11 lay on average 0.57 eV over the RPA's, HSE06's 0.36 over, DD-PBE0's 0.04 under and HISS's 0.06 over (19, 12, 1 and 2% of G₀W₀'s gap). The correction for images puts its whole charge at the H, which by a model of two point charges lowers its level by about 0.02 eV.", "lab_check": "We found no measured thermodynamic level or formation energy of this defect in an amorphous film, so those and their trends with composition are unchecked. r²SCAN and HSE06 make H a shallow donor in crystalline ZnO, In₂O₃ and β-Ga₂O₃, as H or muonium is observed to be, while DD-PBE0 and HISS put its (+1/−1) level 0.3 eV under β-Ga₂O₃'s conduction edge. In dense amorphous InGaZnO₄ each method makes the lowest H⁺ stabler than the lowest H⁻ up to the conduction edge, in all eight cells, and in HSE06 no neutral atom was stable at any of 58 sites, as measured carriers and muons imply. A hydroxyl beside two trapped electrons, which was searched after that check, is stabler than the cell's lowest H⁺ at the edge in one of them in DD-PBE0 and HISS, and in none in r²SCAN or HSE06. With no bar set, H⁻'s filled level there (at the 50 or so sites where it stood out from the valence band) was on average 27% shallower in HSE06 than a measured state that grows with H but may be OH's, and 3 to 6% deeper in HISS and DD-PBE0. Five of hydrogen's harmonic wavenumbers in crystalline ZnO and In₂O₃ were 5.3% from measured ones in r²SCAN (root mean square, with the stretches' anharmonicity taken out), which just misses our bar of 5%. HSE06's gap of amorphous InGaZnO₄ is 21% under measured ones, and DD-PBE0's and HISS's are 8 to 9% over.", "cell": {"atoms": "In18 Ga18 Zn36 O90", "side_Å": 12.73, "film's_density_g/cm³": 5.67}, "site": "cell 4, site 136, an O that was chosen at random, apart from its cell's others", "cell's_gap_eV": {"r²SCAN": 1.33, "HSE06": 2.48, "DD-PBE0": 3.46, "HISS": 3.37, "HSE06, relaxed": 2.56}, "calculated_static_permittivity_in_the_correction": 11.5, "charges": [{"charge": "+1", "starting_structures": "55, of which 12 went to another place or bonding", "hydrogen_is": "a hydroxyl", "hydrogen": [{"nearest_O_Å": 0.998, "next_O_Å": 1.76, "between_those_O_Å": 2.76, "nearest_O's_metals": "Ga at 1.94 Å (4 O), Zn at 2.05 Å (4 O), Zn at 2.21 Å (5 O)", "Bader_charge_e": 0.62}], "from_the_chosen_site_Å": 3.27, "film's_change": {"furthest_move": "Zn by 0.51 Å", "move_over_0.5_Å": "1 Zn", "bonds_broken": "1 Zn–O", "bonds_made": "2 Zn–O"}, "atoms_within_3.5_Å_xyz": "H 0.00 0.00 0.00; O 0.09 0.74 -0.66; O 0.02 -1.31 1.18; Ga -0.07 -0.11 -2.41; Zn 2.20 1.17 -0.17; Zn -1.37 2.16 -0.41; O 2.51 -0.91 -0.29; O 0.24 -1.84 -1.96; O 1.68 1.30 1.77; Zn 0.63 -0.13 2.69; Ga -1.71 -1.89 1.37; In 1.30 -2.60 -0.15; O -2.88 0.96 -0.03; Zn 0.54 2.90 1.27; O -2.46 -2.24 -0.34; In -3.07 -0.55 -1.40; O -1.85 0.06 -2.91", "H's_wavenumbers_cm⁻¹": [3084, 1148, 1054], "formation_energy_eV": {"r²SCAN": -0.74, "HSE06": -0.56, "DD-PBE0": -0.14, "HISS": -0.16, "HSE06, relaxed": -0.53}, "of_which_the_images'_correction_in_r²SCAN_eV": 0.11, "to_add_for_a_free_energy_eV": {"for its H, against 0.05 bar of H₂": {"100 °C": 0.45, "250 °C": 0.57}}}, {"charge": "0", "searched_without": "any start from the hydroxyl beside trapped electrons, which with one electron may be a form too, and the lowest", "starting_structures": "2, of which 1 trapped their charge elsewhere in the film and 1 gave electrons to the conduction band", "no_form": "r²SCAN found none here, and the hybrids weren't tried."}, {"charge": "−1", "searched_as": "H⁻ on metal", "starting_structures": "45, of which 7 went to another place or bonding and 2 gave electrons to the conduction band", "hydrogen_is": "H on metal", "hydrogen": [{"nearest_O_Å": 2.598, "its_metals": "Zn at 1.69 Å (3 O), In at 1.90 Å (4 O)", "Bader_charge_e": -0.42}], "from_the_chosen_site_Å": 2.19, "film's_change": {"furthest_move": "Zn by 1.39 Å", "move_over_0.5_Å": "1 Zn and 2 O", "bonds_broken": "1 In–O and 2 Zn–O", "bonds_made": "1 In–O and 3 Zn–O"}, "atoms_within_3.5_Å_xyz": "H 0.00 0.00 0.00; Zn 1.49 -0.66 0.45; In -0.21 1.55 1.09; O 0.24 0.17 2.58; O 1.30 -2.02 -1.00; O 0.79 2.68 -0.34; Ga 0.37 -1.41 -2.49; O -1.08 -0.36 -2.71; O -2.28 1.88 0.63; O 2.89 0.71 0.54; O -0.83 -2.86 1.57; Zn -0.82 -1.40 2.97", "H's_wavenumbers_cm⁻¹": [1370, 1189, 612], "highest_filled_Kohn–Sham_level_with_over_8%_on_H,_where_near_or_over_the_valence_edge_eV": {"HISS": -3.33}, "formation_energy_eV": {"r²SCAN": 0.79, "HSE06": 0.68, "DD-PBE0": 0.27, "HISS": 0.42, "HSE06, relaxed": 0.64}, "of_which_the_images'_correction_in_r²SCAN_eV": 0.07, "to_add_for_a_free_energy_eV": {"for its H, against 0.05 bar of H₂": {"100 °C": 0.31}}}, {"charge": "−1", "searched_as": "a hydroxyl beside two trapped electrons", "starting_structures": "100, of which 13 went to another place or bonding, 38 gave electrons to the conduction band and 3 trapped their charge elsewhere in the film. The structure given was relaxed from a minimum of another search in this cell", "hydrogen_is": "a hydroxyl", "hydrogen": [{"nearest_O_Å": 0.973, "next_O_Å": 2.25, "between_those_O_Å": 3.04, "nearest_O's_metals": "Ga at 1.88 Å (4 O), Zn at 2.11 Å (5 O)", "Bader_charge_e": 0.6}], "trapped_electrons": {"of_the_highest_filled_level": "In with 4 O has 23% (and gains 0.76 e), In with 5 O has 11% (and gains 0.34 e)", "closest_of_those_metals": "In–In at 2.89 Å, against 3.85 in the perfect film"}, "from_the_chosen_site_Å": 3.47, "film's_change": {"furthest_move": "O by 2.06 Å", "move_over_0.5_Å": "7 O, 4 Zn, 1 In and 1 Ga", "bonds_broken": "4 In–O, 1 Ga–O and 6 Zn–O", "bonds_made": "1 In–O and 7 Zn–O"}, "atoms_within_3.5_Å_xyz": "H 0.00 0.00 0.00; O -0.26 0.50 -0.79; O -0.99 -1.19 1.63; Ga -0.83 -0.69 -2.13; Zn -1.30 2.19 -0.06; O 2.41 0.18 0.93; O -0.26 -2.33 -1.62; O -1.44 1.95 2.01; Zn -2.15 0.21 2.33; In -1.64 -2.78 0.21; O 0.56 3.27 0.39; O 2.24 2.01 -1.47; Ga 0.09 -1.60 3.02; O 2.69 -1.20 -1.78; In 2.00 0.47 -2.79; In 2.45 2.33 0.80; Zn 1.43 -3.10 -0.76", "H's_wavenumbers_cm⁻¹": [3626, 1049, 528], "trapped_electrons'_Kohn–Sham_level_eV": {"r²SCAN": -0.37, "HSE06": -0.99, "DD-PBE0": -1.86, "HISS": -1.51, "HSE06, relaxed": -1.06}, "formation_energy_eV": {"r²SCAN": 0.12, "HSE06": -0.17, "DD-PBE0": -0.55, "HISS": -0.35, "HSE06, relaxed": -0.21}, "of_which_the_images'_correction_in_r²SCAN_eV": 0.12, "relaxed_at_+1,_in_r²SCAN_at_the_lower_cutoff": {"over_the_form_given_at_+1_eV": 0.08, "film's_furthest_atom_from_its_first_place_Å": 1.34}}], "level_(+1/−1)_from_the_conduction_edge_eV": {"r²SCAN": 0.43, "HSE06": 0.19, "DD-PBE0": -0.21, "HISS": -0.09, "HSE06, relaxed": 0.16}, "that_level_with_each_form_at_−1_eV": {"searched as H⁻ on metal": {"r²SCAN": 0.77, "HSE06": 0.62, "DD-PBE0": 0.2, "HISS": 0.29, "HSE06, relaxed": 0.58}, "searched as a hydroxyl beside two trapped electrons": {"r²SCAN": 0.43, "HSE06": 0.19, "DD-PBE0": -0.21, "HISS": -0.09, "HSE06, relaxed": 0.16}}, "stable_charge_at_the_conduction_edge,_before_any_hop": {"r²SCAN": "+1", "HSE06": "+1", "DD-PBE0": "−1", "HISS": "−1", "HSE06, relaxed": "+1"}, "those_methods_agree_on_it": false, "notes": ["In the second form at −1, the film doesn't go back once the defect is undone, but in r²SCAN stays 0.17 eV over where it began."], "note_on_the_runs": "A run of rough relaxations has up to four, with the time of all and the steps of the longest.", "run_times": ["rough r²SCAN relaxations of a search, in our DFT code, 31 runs (162 to 163 atoms): 40 to 850 s each on 8 vCPUs (AMD EPYC).", "relaxations with a learned potential, and not DFT, 2 runs (163 atoms): 6 s each on one shared H100.", "r²SCAN relaxation and single point, in our DFT code, 5 runs (162 to 163 atoms): 186 to 319 s each on 8 vCPUs (AMD EPYC).", "single points in HSE06, DD-PBE0, HISS, with the search for lower states, in our DFT code, 3 runs (162 to 163 atoms): 38 to 55 s each on one H200.", "HSE06 relaxation and single point, in our DFT code, 3 runs (162 to 163 atoms): 22 to 26 s each on one H200.", "r²SCAN force constants by finite differences, in our DFT code, 3 runs (163 atoms): 236 to 487 s each on 8 vCPUs (AMD EPYC).", "the molecule H₂ in each method, in our DFT code (2 atoms): 43 s on one H200.", "rough r²SCAN relaxations of a search, in our DFT code, 28 runs (162 to 163 atoms): 71 to 2,512 s each on 4 vCPUs (AMD EPYC, Intel Xeon).", "single points in HSE06, DD-PBE0, HISS, with the search for lower states, in our DFT code (163 atoms): 61 s on one H100.", "HSE06 relaxation and single point, in our DFT code (163 atoms): 26 s on one H100.", "rough r²SCAN relaxations of a search, in our DFT code (162 atoms): 8 s on one H200.", "r²SCAN relaxation and single point, in our DFT code (162 atoms): 12 s on one H200.", "single points in r²SCAN, HSE06, DD-PBE0, HISS, with the search for lower states, in our DFT code (162 atoms): 126 s on one H200.", "single points in HSE06, with the search for lower states, in our DFT code (162 atoms): 39 s on one H200."]}